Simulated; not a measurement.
{"formula": "CaLaCrMoO6", "space_group": "Pc", "property": "dielectric response", "method": {"name": "r²SCAN+U (U = 1 eV on Cr and 2.7 eV on Mo) finite displacements for the vibrations and the Born charges, by forces and Berry phases, and HSE06 perturbation theory for the electronic permittivity, at 0 K, in its magnetic order", "program": "dft", "known_error": "In our tests of this method on magnetic insulators in which HSE06 gave a value, most of them with a U, the electronic permittivity was typically 5% from the measured one (12 crystals, whose mean errors reached 10%), and the static one typically 7% (15, many measured at room temperature, whose mean errors reached 21%), but no tested crystal had a moment on a 4d or 5d metal."}, "notes": ["Perturbation theory here doesn't take r²SCAN with spin, so the electronic permittivity is HSE06's, on the same structure.", "The indices and the reflectance, at normal incidence, hold well below the gap and above the vibrations, and the polarisability is by Clausius and Mossotti's relation. A single permittivity is a mean over directions, and the single index and the reflectance follow from the mean electronic permittivity. The principal indices are listed lowest first, and the birefringence is their spread.", "Tensors have x along a and y in the plane of a and b, and a Born tensor is that of the atom at its site's listed position, with a row for each direction of the field. An element's sites are numbered in the structure's order.", "The listed frequencies are harmonic, at Γ and transverse, with each degenerate set given once. Stability away from Γ wasn't calculated.", "The static permittivity is for a cell that keeps its shape, so it leaves out any part from a piezoelectric strain.", "The remaining notes are on the crystal's structure and ground state.", "The gap in r²SCAN+U may be too narrow, but a U on Mo or W can also open a gap in a crystal that is really a metal.", "r²SCAN+U can choose the wrong magnetic order, or give one to a crystal that really has none."], "caution": "Some of these results are doubtful; see the notes after them.", "structure": {"cell": {"a": 5.518, "b": 5.595, "c": 9.573, "beta": 125.93}, "sites": [["Ca", "2a", 0, 0.2031, 0], ["La", "2a", 0.4812, 0.286, 0.5042], ["Cr", "2a", 0.7375, 0.2502, 0.2511], ["Mo", "2a", 0.2393, 0.2497, 0.7524], ["O", "2a", 0.0643, 0.0364, 0.2905], ["O", "2a", 0.402, 0.4585, 0.2086], ["O", "2a", 0.4889, 0.0307, 0.7067], ["O", "2a", 0.5761, 0.2661, 1.0029], ["O", "2a", 0.9111, 0.2274, 0.4996], ["O", "2a", 0.9853, 0.4639, 0.7997]], "relaxed_in": "r²SCAN+U (U = 1 eV on Cr and 2.7 eV on Mo)", "starting_structure": "a calculated one from the Materials Project"}, "values": {"static_permittivity": 21.2, "electronic_permittivity": 5.38, "ionic_permittivity": 15.8, "refractive_index": 2.32, "principal_refractive_indices": [2.284, 2.309, 2.365], "birefringence": 0.081, "reflectance_below_the_gap": 0.158, "electronic_polarisability_Å3_per_formula_unit": 17.0, "static_permittivity_tensor": [[19.2, 0, 0.4], [0, 21.4, 0], [0.4, 0, 23.1]], "electronic_permittivity_tensor": [[5.22, 0, -0.01], [0, 5.33, 0], [-0.01, 0, 5.59]], "born_charges_e": [{"site": "Ca", "mean": 2.51, "tensor": [[2.52, 0.05, -0.04], [0.19, 2.54, -0.06], [0.05, -0.09, 2.46]]}, {"site": "La", "mean": 4.35, "tensor": [[4.41, 0.15, -0.08], [0.48, 4.33, -0.05], [0.08, -0.17, 4.31]]}, {"site": "Cr", "mean": 3.84, "tensor": [[3.71, 0.23, 0.3], [-0.17, 3.93, 0.03], [-0.21, 0.03, 3.88]]}, {"site": "Mo", "mean": 5.17, "tensor": [[4.67, 1.09, -0.21], [0.69, 5.16, -0.13], [0.31, 0.07, 5.7]]}, {"site": "O1", "mean": -2.75, "tensor": [[-2.77, 1.3, -0.01], [1.2, -3.43, -0.53], [-0.17, -0.46, -2.05]]}, {"site": "O2", "mean": -2.65, "tensor": [[-2.83, 1.28, 0.37], [1.19, -3.15, -0.07], [0.22, 0.01, -1.98]]}, {"site": "O3", "mean": -2.6, "tensor": [[-2.89, 0.96, 0.22], [0.91, -3.03, 0.31], [0.33, 0.31, -1.88]]}, {"site": "O4", "mean": -2.63, "tensor": [[-1.65, -0.01, -0.14], [0.03, -1.99, 0.06], [-0.21, -0.19, -4.25]]}, {"site": "O5", "mean": -2.73, "tensor": [[-2.32, 0.02, -0.16], [0.03, -1.56, 0.06], [-0.25, -0.12, -4.3]]}, {"site": "O6", "mean": -2.51, "tensor": [[-2.84, 0.98, -0.24], [0.93, -2.81, -0.16], [-0.16, -0.17, -1.89]]}], "infrared_active_frequencies_cm-1": [97, 99, 108, 139, 143, 150, 153, 157, 170, 170, 175, 179, 182, 192, 198, 200, 218, 227, 257, 265, 274, 274, 277, 288, 297, 309, 315, 316, 328, 330, 338, 338, 345, 364, 371, 376, 385, 396, 399, 402, 418, 423, 428, 449, 497, 517, 521, 544, 547, 553, 556, 587, 601, 620, 718, 721, 758], "permittivity_that_each_adds": [0.02, 0.17, 0.02, 0.05, 0.97, 0.21, 0.73, 1.29, 1.54, 0.03, 0.7, 0.04, 0.34, 0.02, 0.01, 0.09, 0.73, 0.23, 0.01, 0.17, 0.01, 0.0, 0.74, 0.24, 0.29, 0.83, 0.22, 0.17, 0.13, 0.15, 0.01, 0.24, 0.09, 0.31, 0.51, 0.73, 0.8, 0.08, 0.61, 0.0, 0.01, 0.04, 0.02, 0.01, 0.01, 0.08, 0.38, 0.46, 0.56, 0.01, 0.69, 0.01, 0.0, 0.01, 0.0, 0.0, 0.0], "other_optical_frequencies_cm-1": [], "highest_polar_longitudinal_frequency_cm-1": 758}, "ground_state": {"method": "r²SCAN+U", "program": "dft", "energy_above_hull_meV_per_atom": 19, "magnetic_order": "ferrimagnetic"}, "notes_on_the_results": {"notes": ["Of the 15.8 that the ions add to the mean permittivity, 1.54 comes from the vibration at 170 cm⁻¹ (kinetic energy 34% La, 31% O, 17% Ca and 12% Mo) and 1.29 from that at 157 cm⁻¹ (59% La, 14% O and 12% Mo). The lowest vibration that adds 0.1 or more is at 99 cm⁻¹ (86% La), and adds 0.17. The polar vibrations' mean frequency, weighted by what each adds and taken over inverse squares, is 216 cm⁻¹.", "The lowest optical vibration's kinetic energy is 58% La, 14% Mo, 14% Ca and 12% O, and the highest one's 100% O.", "Where the gap without exact exchange is narrow or closed, as it is here, HSE06's electronic permittivity can be far off.", "For comparison, the crystal was relaxed again and calculated wholly in PBEsol, with a U of 2.8 eV on Cr and 4.38 eV on Mo. Its volume there is 1.5% smaller. Its gap on the k-mesh is then 1.33 eV. That gives a mean electronic permittivity of 6.19 and a static one of 21.6, with the lowest vibration at 94 cm⁻¹. That relaxation, and any run in PBEsol with phonons or Berry phases, count in this record's times, but not in its values."]}, "run_times": {"this_property": ["r²SCAN+U finite-difference Γ-point phonons with their ground state (20 atoms, 96 k-points, spin-polarised): 22 min on 16 vCPUs (AMD EPYC).", "r²SCAN+U single point with Berry-phase polarisation, 61 runs (20 atoms, 245 k-points, spin-polarised): 34 s to 1.7 min each on 16 vCPUs, summing to 80 min.", "HSE06 single point (20 atoms, 36 k-points, spin-polarised): 4.0 min on 16 vCPUs (AMD EPYC).", "HSE06 DFPT permittivity and Born charges with their ground state (20 atoms, 36 k-points, further k-points of its own for the field's response, spin-polarised): 8.3 min on 32 vCPUs (AMD EPYC).", "PBEsol+U single point, 4 runs (20 atoms, spin-polarised): from 13 s (24 k-points, light settings) to 27 s (36 k-points) on 4 vCPUs (AMD EPYC), summing to 80 s.", "PBEsol+U single point (20 atoms, 160 k-points, spin-polarised): 24 s on 16 vCPUs (AMD EPYC).", "PBEsol+U search for the lowest filling of the orbitals, 2 runs (20 atoms, 12 k-points, spin-polarised, light settings): 13 s to 2.4 min each on 4 vCPUs (AMD EPYC).", "PBEsol+U relaxation (20 atoms, 36 k-points, spin-polarised, 7 steps): 22 s on 16 vCPUs (AMD EPYC).", "PBEsol+U single point with band energies, 3 runs (20 atoms, 160 k-points, spin-polarised): from 24 s (bands at 21 k-points) to 42 s (bands at 99 k-points) on 16 vCPUs (AMD EPYC), summing to 1.7 min.", "PBEsol+U DFPT Γ-point phonons, permittivity and Born charges with their ground state (20 atoms, 96 k-points, further k-points of its own for the field's response, spin-polarised): 4.6 min on 16 vCPUs (AMD EPYC).", "Together these used 35 vCPU-hours."]}}